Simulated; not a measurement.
{"subject": "A step of wet etching: the Si–N bond of Si(NH₂)₂–NH in the ring Si(NH₂)₂NH(SiH₂NH), attacked in water by H₃PO₄, with 3 further water molecules", "context": "The cluster is a free molecule that stands for one site of silicon nitride, with no lattice to hold it. The etchant is met in hot phosphoric acid. Clusters and etchants are crossed systematically, so this needn't be a workable etch, and one step's rate isn't a film's etch rate.", "cluster_smiles": "N[Si:1]1(N)N[SiH2][NH:2]1", "etchant_smiles": "[OH:3]P(O)(O)=O", "numbered_atoms": "1 is the centre, 2 leaves it, and 3 or an atom like it attacks. Protons on N, O, S and halogens are free to move, so the names are of the starting forms.", "total_charge": 0, "method": {"search": "A learned potential (OrbMol-v2), with a correction for the solvent that we fitted to DFT, searched at random for the complexes, intermediates and saddles, with protons passing directly or by way of the other molecules. It kept only paths on which the named etchant breaks the named bond, though a water may bind the centre too, and which leave the cluster's other bonds whole. So an attack by another of the molecules, on another bond or on a capping group may be faster. Most of that search ran on a quicker network that we taught to copy the potential, which then refined the lowest. All structures are closed shells, so no path by way of radicals, or of the solid's own electrons and holes, was searched.", "structures_and_vibrations": "B3LYP-D4 in PySCF, in a C-PCM continuum of water with SMD's radii (but at least 2 Å for metals), then converged the lowest candidates, followed each saddle downhill to both its ends by relaxations in short steps, and gave the vibrations, by differences of its forces. Its basis is def2-SVP on H to F, and def2-TZVP on heavier atoms without the main groups' f functions, with diffuse functions on N, chalcogens and halogens. Every structure, vibration and energy here is from DFT or beyond. ", "energies": "Final energies are single points by PySCF, in the def2-TZVPD basis with density fitting, in SMD's continuum of water at 25 °C, with SMD18's radii for Br and I and at least 2 Å for each metal. Elements past Kr have def2's scalar-relativistic core potentials, and there is no other relativity, no spin–orbit coupling and no counterpoise correction. The second continuum is C-PCM, with 1.2 times the van der Waals radii (1.32 Å for H, and at least 2.4 Å for metals) and no surface tensions. The values in a vacuum are on the same structures. There most ions with two or more negative charges don't bind their last electrons, which only the basis holds in. CCSD(T) is a composite estimate of its basis limit in a vacuum, with ωB97M-V's solvation energy added: Hartree–Fock in quadruple zeta, MP2's correlation extrapolated from triple and quadruple zeta (both by PySCF), and Psi4's DLPNO-CCSD(T) less its local MP2 in triple zeta, with its normal cut-offs, but for a tight one on pairs and looser ones on triples. The bases are jun-cc-pV(n+d)Z for H, B to F and Al to Cl, cc-pwCVnZ for the d block, and aug-cc-pwCVnZ less its highest diffuse shell for the heavier p block, with core potentials from Cu on. The d block's outer cores and the heavier p block's d shells are correlated, and other cores are frozen. On 14 small reactions of ours, the local approximation was 0.014 eV (0.6% of their mean size) from canonical CCSD(T) on average, and at most 0.04 eV (3%), and bound every complex a little too weakly.", "charges_and_bond_orders": "Charges, Wiberg's bond orders (both in intrinsic atomic orbitals) and frontier levels are ωB97M-V's in SMD. Atoms are numbered by their lines in that point's own structure, and angles are in degrees.", "free_energies": "A free energy adds to each method's energy the zero-point and thermal terms of a rigid rotor and harmonic oscillator, with Grimme's free-rotor entropy for soft modes, at 1 mol/L. Each state is the lowest arrangement that was found for it, with no symmetry number or entropy of conformers, so values are for one bond. Changes of conformer and of hydrogen bonds, the moves of protons away from an intermediate's centre or within the reactants' and products' complexes, and a metal's uptake of water are all taken to be fast.", "barriers_and_rates": "The barrier is the largest rise in free energy along the path, from the separate reactants, their complex, or any intermediate that is reached before that rise's top. B3LYP-D4, with estimated thermal terms, judges which minima off the path are so reached. But where such a minimum seemed deep enough to raise the barrier, and its way in lay within about 30 kJ/mol of that top, ωB97M-V at 25 °C settles it for all methods. Every method's barrier is along the path that is lowest by ωB97M-V, which needn't be its own lowest. Rates are Eyring's, with no tunnelling or recrossing. The continuum is that of pure water at 25 °C at every temperature, which is a rough stand-in for a hot or concentrated bath, and its own entropy is counted in the energy. Bringing molecules together costs a gas's entropy here, so a barrier from the separate reactants probably grows too fast with temperature, by roughly 15 kJ/mol in 100 K, and these rates give no reliable activation energy."}, "known_errors": "These calculations missed their check against measurements, in every method. On 31 measured rates of molecules in water, ωB97M-V's barriers are 13 kJ/mol (17%) off on average, which is over a hundredfold in rate. It orders 49 of 53 clearly different pairs of molecules' rates rightly, but its differences are about as far off as the measured ones are large. Against 19 etch rates of Si, Ge and their compounds, each taken as one site's barrier, it's 27 kJ/mol (30%) off, and orders only 16 of 21 clear pairs rightly, so it doesn't predict selectivities. Its 22 activation energies are 30 kJ/mol (51%) too low on average. No molecule tested an oxidation, fluoride's attack on Si, or any bond of Si or Ge but Si–O, and nothing tested HfO₂, ZrO₂, a low-k film or any III–V compound but AlN. For Si–N bonds, ωB97M-V's barriers are 38 kJ/mol (40%) too low on average against six etch rates of silicon nitride, and they wrongly make it faster than silica in dilute HF. In our own tests, three new searches in place of the one, with an earlier and less thorough way of following them up, moved 102 barriers by 4 kJ/mol (6%) on average, 13 of them by over 10, and by at most 26. Converging and vibrating the structures again in a triple-zeta basis on every atom moved 21 smaller cases' barriers by 1.2 kJ/mol (1.4%) on average, and by at most 4. The forces leave out the grid's response. Adding it, on a finer grid, moved 34 structures' free energies by 0.3 kJ/mol on average (0.4% of a typical barrier), and by at most 3.", "separate_reactants": {"about": "The zero of every level is the cluster alone at 1 mol/L, and the etchant together with its waters at 1 mol/L, each in the continuum.", "cluster": {"centre": "Si2", "centre's_charge": 1.74, "centre's_neighbours": [{"atoms": "Si2–N6", "group": "NH(Si), which leaves", "length_ang": 1.746, "bond_order": 0.72, "charge": -1.22, "hydrogen_bonds_accepted": 0}, {"atoms": "Si2–N1", "group": "NH₂", "length_ang": 1.708, "bond_order": 0.83, "charge": -1.05, "hydrogen_bonds_accepted": 0, "angle_from_the_leaving_atom": 110}, {"atoms": "Si2–N3", "group": "NH₂", "length_ang": 1.708, "bond_order": 0.83, "charge": -1.05, "hydrogen_bonds_accepted": 0, "angle_from_the_leaving_atom": 123}, {"atoms": "Si2–N4", "group": "NH(Si)", "length_ang": 1.746, "bond_order": 0.72, "charge": -1.22, "hydrogen_bonds_accepted": 0, "angle_from_the_leaving_atom": 86}], "highest_filled_eV": -9.117, "lowest_empty_eV": 0.886}, "etchant_with_its_waters": {"molecules": "H₃PO₄ + 3 H₂O", "highest_filled_eV": -11.023, "imaginary_modes_counted_as_real_per_cm": ["14i"]}}, "mechanism": "associative: the centre takes a new group, and the bond breaks afterwards", "lowest_path_found": [{"point": "the reactants' complex", "molecules": "Si₂H₉N₄⁺ + H₂PO₄⁻ + 3 H₂O", "free_energy_at_25_C_kJ_per_mol": {"ωB97M-V": -1.0, "PBE0-D3(BJ)": -13.5, "r²SCAN-D4": -10.7, "LC-ωPBE-D3(BJ)": -8.0, "ωB97M-V in C-PCM": 4.7}, "energy_without_thermal_terms_by_ωB97M-V_kJ_per_mol": -71.0, "centre": "Si2", "centre's_charge": 1.77, "centre's_neighbours": [{"atoms": "Si2–N6", "group": "NH₂(Si), which leaves", "length_ang": 1.853, "bond_order": 0.54, "charge": -0.99, "hydrogen_bonds_accepted": 0}, {"atoms": "Si2–N1", "group": "NH₂", "length_ang": 1.715, "bond_order": 0.81, "charge": -1.0, "hydrogen_bonds_accepted": 1, "angle_from_the_leaving_atom": 106}, {"atoms": "Si2–N3", "group": "NH₂", "length_ang": 1.676, "bond_order": 0.92, "charge": -1.03, "hydrogen_bonds_accepted": 0, "angle_from_the_leaving_atom": 118}, {"atoms": "Si2–N4", "group": "NH(Si)", "length_ang": 1.717, "bond_order": 0.81, "charge": -1.18, "hydrogen_bonds_accepted": 0, "angle_from_the_leaving_atom": 85}]}, {"point": "saddle 1", "what": "Between the two ends of its descents, Si2–O11 forms.", "unstable_mode_per_cm": "74i", "that_mode_mostly_changes": ["Si2–O11"], "free_energy_at_25_C_kJ_per_mol": {"ωB97M-V": 10.3, "PBE0-D3(BJ)": 5.1, "r²SCAN-D4": 4.4, "LC-ωPBE-D3(BJ)": 6.3, "ωB97M-V in C-PCM": 16.4}, "energy_without_thermal_terms_by_ωB97M-V_kJ_per_mol": -64.4, "centre": "Si2", "centre's_charge": 1.73, "centre's_neighbours": [{"atoms": "Si2–N6", "group": "NH(Si), which leaves", "length_ang": 1.733, "bond_order": 0.77, "charge": -1.2, "hydrogen_bonds_accepted": 0}, {"atoms": "Si2–N1", "group": "NH₂", "length_ang": 1.682, "bond_order": 0.91, "charge": -1.03, "hydrogen_bonds_accepted": 0, "angle_from_the_leaving_atom": 111}, {"atoms": "Si2–N3", "group": "NH₃", "length_ang": 1.852, "bond_order": 0.53, "charge": -0.77, "hydrogen_bonds_accepted": 0, "angle_from_the_leaving_atom": 106}, {"atoms": "Si2–N4", "group": "NH(Si)", "length_ang": 1.739, "bond_order": 0.75, "charge": -1.17, "hydrogen_bonds_accepted": 1, "angle_from_the_leaving_atom": 87}, {"atoms": "Si2–O11", "group": "O(P)", "length_ang": 2.544, "bond_order": 0.13, "charge": -1.04, "hydrogen_bonds_accepted": 1, "angle_from_the_leaving_atom": 166}]}, {"point": "intermediate 1", "what": "an adduct", "molecules": "Si₂H₁₁PN₄O₄ + 3 H₂O", "free_energy_at_25_C_kJ_per_mol": {"ωB97M-V": -32.1, "PBE0-D3(BJ)": -44.5, "r²SCAN-D4": -48.0, "LC-ωPBE-D3(BJ)": -39.3, "ωB97M-V in C-PCM": -34.4}, "energy_without_thermal_terms_by_ωB97M-V_kJ_per_mol": -116.9, "centre": "Si2", "centre's_charge": 1.72, "centre's_neighbours": [{"atoms": "Si2–N6", "group": "NH(Si), which leaves", "length_ang": 1.863, "bond_order": 0.59, "charge": -1.16, "hydrogen_bonds_accepted": 1}, {"atoms": "Si2–N1", "group": "NH₃", "length_ang": 2.003, "bond_order": 0.42, "charge": -0.76, "hydrogen_bonds_accepted": 0, "angle_from_the_leaving_atom": 173}, {"atoms": "Si2–N3", "group": "NH₂", "length_ang": 1.749, "bond_order": 0.76, "charge": -1.0, "hydrogen_bonds_accepted": 1, "angle_from_the_leaving_atom": 97}, {"atoms": "Si2–N4", "group": "NH(Si)", "length_ang": 1.744, "bond_order": 0.77, "charge": -1.18, "hydrogen_bonds_accepted": 0, "angle_from_the_leaving_atom": 83}, {"atoms": "Si2–O9", "group": "O(P)", "length_ang": 1.708, "bond_order": 0.58, "charge": -0.97, "hydrogen_bonds_accepted": 0, "angle_from_the_leaving_atom": 97}]}, {"point": "saddle 2", "what": "Between the two ends of its descents, H19 moves from O9 to O14 and H31 moves from O14 to N6.", "unstable_mode_per_cm": "863i", "that_mode_mostly_changes": ["O14–H19", "O9–H19", "N6–H31", "O14–H31"], "free_energy_at_25_C_kJ_per_mol": {"ωB97M-V": -34.0, "PBE0-D3(BJ)": -48.6, "r²SCAN-D4": -54.9, "LC-ωPBE-D3(BJ)": -45.3, "ωB97M-V in C-PCM": -31.4}, "energy_without_thermal_terms_by_ωB97M-V_kJ_per_mol": -103.4, "note": "By ωB97M-V, with the thermal terms, it lies under a neighbouring minimum, and so is no barrier from that side.", "centre": "Si2", "centre's_charge": 1.71, "centre's_neighbours": [{"atoms": "Si2–N6", "group": "NH(Si), which leaves", "length_ang": 1.908, "bond_order": 0.54, "charge": -1.12, "hydrogen_bonds_accepted": 1}, {"atoms": "Si2–N1", "group": "NH₃", "length_ang": 1.992, "bond_order": 0.42, "charge": -0.76, "hydrogen_bonds_accepted": 0, "angle_from_the_leaving_atom": 173}, {"atoms": "Si2–N3", "group": "NH₂", "length_ang": 1.712, "bond_order": 0.84, "charge": -1.03, "hydrogen_bonds_accepted": 0, "angle_from_the_leaving_atom": 95}, {"atoms": "Si2–N4", "group": "NH(Si)", "length_ang": 1.747, "bond_order": 0.75, "charge": -1.19, "hydrogen_bonds_accepted": 0, "angle_from_the_leaving_atom": 82}, {"atoms": "Si2–O7", "group": "O(P)", "length_ang": 1.706, "bond_order": 0.58, "charge": -0.98, "hydrogen_bonds_accepted": 0, "angle_from_the_leaving_atom": 96}], "other_changing_bonds": [{"atoms": "N6–H31", "length_ang": 1.449, "bond_order": 0.3}, {"atoms": "O9–H19", "length_ang": 1.163, "bond_order": 0.47}, {"atoms": "O14–H19", "length_ang": 1.261, "bond_order": 0.37}, {"atoms": "O14–H31", "length_ang": 1.109, "bond_order": 0.55}]}, {"point": "intermediate 2", "what": "an adduct", "molecules": "Si₂H₁₁PN₄O₄ + 3 H₂O", "free_energy_at_25_C_kJ_per_mol": {"ωB97M-V": -89.2, "PBE0-D3(BJ)": -97.5, "r²SCAN-D4": -99.0, "LC-ωPBE-D3(BJ)": -97.4, "ωB97M-V in C-PCM": -83.2}, "energy_without_thermal_terms_by_ωB97M-V_kJ_per_mol": -177.2, "centre": "Si2", "centre's_charge": 1.74, "centre's_neighbours": [{"atoms": "Si2–N6", "group": "NH₂(Si), which leaves", "length_ang": 2.067, "bond_order": 0.39, "charge": -0.96, "hydrogen_bonds_accepted": 0}, {"atoms": "Si2–N1", "group": "NH₂", "length_ang": 1.728, "bond_order": 0.79, "charge": -1.01, "hydrogen_bonds_accepted": 1, "angle_from_the_leaving_atom": 93}, {"atoms": "Si2–N3", "group": "NH₃", "length_ang": 1.918, "bond_order": 0.49, "charge": -0.77, "hydrogen_bonds_accepted": 0, "angle_from_the_leaving_atom": 173}, {"atoms": "Si2–N4", "group": "NH(Si)", "length_ang": 1.736, "bond_order": 0.77, "charge": -1.18, "hydrogen_bonds_accepted": 0, "angle_from_the_leaving_atom": 79}, {"atoms": "Si2–O7", "group": "O(P)", "length_ang": 1.669, "bond_order": 0.66, "charge": -0.99, "hydrogen_bonds_accepted": 0, "angle_from_the_leaving_atom": 92}]}, {"point": "saddle 3", "what": "Between the two ends of its descents, Si2–N6 breaks.", "unstable_mode_per_cm": "124i", "that_mode_mostly_changes": ["Si2–N6"], "free_energy_at_25_C_kJ_per_mol": {"ωB97M-V": -88.5, "PBE0-D3(BJ)": -90.2, "r²SCAN-D4": -94.0, "LC-ωPBE-D3(BJ)": -92.7, "ωB97M-V in C-PCM": -82.6}, "energy_without_thermal_terms_by_ωB97M-V_kJ_per_mol": -166.2, "centre": "Si2", "centre's_charge": 1.78, "centre's_neighbours": [{"atoms": "Si2–N6", "group": "NH₂(Si), which leaves", "length_ang": 2.541, "bond_order": 0.17, "charge": -1.01, "hydrogen_bonds_accepted": 0}, {"atoms": "Si2–N1", "group": "NH₂", "length_ang": 1.692, "bond_order": 0.87, "charge": -1.04, "hydrogen_bonds_accepted": 0, "angle_from_the_leaving_atom": 84}, {"atoms": "Si2–N3", "group": "NH₃", "length_ang": 1.863, "bond_order": 0.54, "charge": -0.78, "hydrogen_bonds_accepted": 0, "angle_from_the_leaving_atom": 170}, {"atoms": "Si2–N4", "group": "NH(Si)", "length_ang": 1.709, "bond_order": 0.81, "charge": -1.2, "hydrogen_bonds_accepted": 0, "angle_from_the_leaving_atom": 71}, {"atoms": "Si2–O11", "group": "O(P)", "length_ang": 1.652, "bond_order": 0.68, "charge": -0.98, "hydrogen_bonds_accepted": 0, "angle_from_the_leaving_atom": 89}]}, {"point": "the products' complex", "molecules": "Si₂H₁₃PN₄O₅ + 2 H₂O", "free_energy_at_25_C_kJ_per_mol": {"ωB97M-V": -162.3, "PBE0-D3(BJ)": -164.1, "r²SCAN-D4": -173.2, "LC-ωPBE-D3(BJ)": -170.0, "ωB97M-V in C-PCM": -154.1}, "energy_without_thermal_terms_by_ωB97M-V_kJ_per_mol": -252.0, "centre": "Si2", "centre's_charge": 1.8, "centre's_neighbours": [{"atoms": "Si2–N6", "group": "NH₂(Si), which leaves", "length_ang": 3.816, "bond_order": 0, "charge": -1.0, "hydrogen_bonds_accepted": 1}, {"atoms": "Si2–N1", "group": "NH₃", "length_ang": 1.959, "bond_order": 0.46, "charge": -0.77, "hydrogen_bonds_accepted": 0}, {"atoms": "Si2–N3", "group": "NH₃", "length_ang": 1.943, "bond_order": 0.46, "charge": -0.76, "hydrogen_bonds_accepted": 0}, {"atoms": "Si2–N4", "group": "NH(Si)", "length_ang": 1.729, "bond_order": 0.77, "charge": -1.19, "hydrogen_bonds_accepted": 0}, {"atoms": "Si2–O9", "group": "O(P)", "length_ang": 1.667, "bond_order": 0.65, "charge": -0.99, "hydrogen_bonds_accepted": 0}, {"atoms": "Si2–O12", "group": "OH", "length_ang": 1.662, "bond_order": 0.74, "charge": -0.9, "hydrogen_bonds_accepted": 0}]}], "barrier": {"at_25_C_kJ_per_mol": {"ωB97M-V": 11.4, "PBE0-D3(BJ)": 18.6, "r²SCAN-D4": 15.0, "LC-ωPBE-D3(BJ)": 14.3, "ωB97M-V in C-PCM": 16.4}, "range_over_the_methods_kJ_per_mol": 7.2, "that_range_as_percent_of_ωB97M-V's_barrier": 63, "by_ωB97M-V_it_runs": "from the reactants' complex to saddle 1", "its_parts_by_ωB97M-V_kJ_per_mol": {"energy_in_a_vacuum": 14.4, "the_continuum": -7.8, "zero_point_energy": 3.2, "thermal_enthalpy": -1.4, "minus_T_times_entropy": 3.0}, "the_same_rise_by_the_structures'_B3LYP-D4_kJ_per_mol": 20.9}, "rates": [{"celsius": 25, "barrier_by_ωB97M-V_kJ_per_mol": 11.4, "log10_of_the_rate_per_second_with_1_mol_per_L_of_etchant": {"ωB97M-V": 10.8, "PBE0-D3(BJ)": 9.5, "r²SCAN-D4": 10.2, "LC-ωPBE-D3(BJ)": 10.3, "ωB97M-V in C-PCM": 9.9}, "log10_of_the_dilute_rate_constant_from_the_separate_reactants_by_ωB97M-V_L_per_mol_s": "so high that the reactants' meeting would limit it"}, {"celsius": 80, "barrier_by_ωB97M-V_kJ_per_mol": 21.7, "log10_of_the_rate_per_second_with_1_mol_per_L_of_etchant": {"ωB97M-V": 9.7, "PBE0-D3(BJ)": 10.1, "r²SCAN-D4": 10.5, "LC-ωPBE-D3(BJ)": 10.3, "ωB97M-V in C-PCM": 8.8}}, {"celsius": 160, "barrier_by_ωB97M-V_kJ_per_mol": 38.3, "log10_of_the_rate_per_second_with_1_mol_per_L_of_etchant": {"ωB97M-V": 8.3, "PBE0-D3(BJ)": 9.0, "r²SCAN-D4": 9.1, "LC-ωPBE-D3(BJ)": 8.8, "ωB97M-V in C-PCM": 7.6}}], "another_path": {"mechanism": "direct: no adduct of the new group was found to lie on the path", "points": ["the reactants' complex", {"point": "held point 1", "what": "No lower saddle was found for this part, in which Si2–O11 forms, Si2–N6 breaks and H25 moves from O10 to N3. In its place this is the structure relaxed with Si2–O11 held apart, from which DFT falls to the bonded side when it's let go.", "force_left_on_that_bond_eV_per_ang": 0.04, "free_energy_at_25_C_kJ_per_mol": {"ωB97M-V": 12.9, "PBE0-D3(BJ)": 7.3, "r²SCAN-D4": 6.2, "LC-ωPBE-D3(BJ)": 10.0, "ωB97M-V in C-PCM": 22.4}, "energy_without_thermal_terms_by_ωB97M-V_kJ_per_mol": -56.9, "centre": "Si2", "centre's_charge": 1.77, "centre's_neighbours": [{"atoms": "Si2–N6", "group": "NH₂(Si), which leaves", "length_ang": 1.879, "bond_order": 0.53, "charge": -0.95, "hydrogen_bonds_accepted": 0}, {"atoms": "Si2–N1", "group": "NH₂", "length_ang": 1.682, "bond_order": 0.9, "charge": -1.03, "hydrogen_bonds_accepted": 0, "angle_from_the_leaving_atom": 106}, {"atoms": "Si2–N3", "group": "NH₂", "length_ang": 1.703, "bond_order": 0.84, "charge": -1.01, "hydrogen_bonds_accepted": 1, "angle_from_the_leaving_atom": 116}, {"atoms": "Si2–N4", "group": "NH(Si)", "length_ang": 1.717, "bond_order": 0.78, "charge": -1.19, "hydrogen_bonds_accepted": 0, "angle_from_the_leaving_atom": 85}, {"atoms": "Si2–O11", "group": "O(P)", "length_ang": 3.369, "bond_order": 0, "charge": -1.08, "hydrogen_bonds_accepted": 1, "angle_from_the_leaving_atom": 159}]}, "the products' complex"], "barrier_at_25_C_kJ_per_mol": {"ωB97M-V": 14.0, "PBE0-D3(BJ)": 20.8, "r²SCAN-D4": 16.8, "LC-ωPBE-D3(BJ)": 18.0, "ωB97M-V in C-PCM": 22.4}}, "net_reaction": {"about": "That bond's reaction with the neutral reagent, between separate molecules in the continuum with no explicit water, each at 1 mol/L but for water, which is pure. The form of N[SiH2]N[Si](N)(N)OP(=O)(O)O that is used has NH₃(Si) and O(P) in place of the named form's NH₂(Si) and OH(P), since none was found that is clearly lower by ωB97M-V. Against eight measured equilibria, ωB97M-V's net reactions are 28 kJ/mol (109%) too favourable for the four in which HF replaces a borate's OH, and 6 (47%) off on average for the rest.", "smiles": "N[Si]1(N)N[SiH2]N1 + O=P(O)(O)O >> N[SiH2]N[Si](N)(N)OP(=O)(O)O", "free_energy_at_25_C_kJ_per_mol": {"ωB97M-V": -126.9, "PBE0-D3(BJ)": -129.8, "r²SCAN-D4": -134.0, "LC-ωPBE-D3(BJ)": -133.4, "CCSD(T)": -124.7, "ωB97M-V in C-PCM": -116.9}, "energy_without_thermal_terms_by_ωB97M-V_kJ_per_mol": -188.1}, "other_saddles_or_held_points": {"about": "These are the structures' own B3LYP-D4 energies, with no thermal terms, above the reactants' complex. None is on the paths above.", "list": [{"between": ["the products' complex", "an adduct"], "is_a_saddle": true, "energy_kJ_per_mol": -73.1, "changing_bonds_ang": ["Si–N 2.59"]}, {"between": ["intermediate 2", "an adduct"], "is_a_saddle": true, "energy_kJ_per_mol": -72.9, "changing_bonds_ang": ["N–H 1.32", "O–H 1.49", "O–H 1.20", "O–H 1.04"]}, {"between": ["an adduct", "an adduct"], "is_a_saddle": true, "energy_kJ_per_mol": -57.7, "changing_bonds_ang": ["N–H 1.37", "O–H 1.15"]}, {"between": ["intermediate 1", "an adduct"], "is_a_saddle": true, "energy_kJ_per_mol": -21.3, "changing_bonds_ang": ["N–H 1.43", "O–H 1.13"]}, {"between": ["the products' complex", "an adduct"], "is_a_saddle": true, "energy_kJ_per_mol": 15.1, "changing_bonds_ang": ["Si–N 2.15", "N–H 1.51", "O–H 1.15", "O–H 1.07", "O–H 1.29"]}, {"between": ["the reactants' complex", "an adduct"], "is_a_saddle": true, "energy_kJ_per_mol": 22.8, "changing_bonds_ang": ["Si–O 2.57"]}]}, "starts_in_the_search": 8569, "series": ["Si(NH₂)₂ in a ring of NH and SiH₂, in which what changes is the ring's size", "Si(NH₂)₂–NH in the ring Si(NH₂)₂NH(SiH₂NH) with each etchant"], "structures_ang": {"the separate cluster": ["N -1.370 1.472 0.469", "Si -0.009 0.477 0.195", "N 1.315 1.422 0.716", "N 0.130 -1.154 0.803", "Si 0.036 -1.875 -0.768", "N -0.102 -0.263 -1.384", "H -2.292 1.193 0.141", "H -1.432 2.076 1.285", "H 1.346 2.427 0.559", "H 2.249 1.024 0.769", "H 0.429 -1.512 1.703", "H 1.241 -2.639 -1.189", "H -1.138 -2.753 -1.020", "H -0.403 0.104 -2.280"], "the reactants' complex": ["N -0.571 1.050 -1.441", "Si -1.756 1.194 -0.210", "N -3.169 0.483 -0.766", "N -1.960 2.621 0.724", "Si -1.257 2.058 2.193", "N -0.979 0.489 1.317", "O 0.449 -1.539 -1.493", "P 1.118 -1.979 -0.103", "O 0.262 -3.000 0.589", "O 2.449 -2.720 -0.559", "O 1.436 -0.721 0.684", "O 4.169 -1.097 -1.748", "O -1.879 -2.107 1.998", "O 3.133 1.050 -0.423", "H 0.314 1.538 -1.290", "H -0.885 1.226 -2.398", "H -4.055 0.574 -0.276", "H -3.182 -0.252 -1.469", "H -2.376 3.515 0.480", "H 0.023 2.665 2.602", "H -2.165 1.871 3.340", "H -1.459 -0.369 1.682", "H 0.068 -0.610 -1.491", "H -1.123 -2.482 1.472", "H 3.109 -2.130 -1.040", "H 4.006 -1.031 -2.701", "H 3.857 -0.236 -1.367", "H 0.014 0.168 1.177", "H -2.675 -2.354 1.504", "H 2.450 0.459 -0.006", "H 2.634 1.665 -0.981"], "saddle 1": ["N -1.122 -0.657 -2.274", "Si -0.326 0.679 -1.634", "N 1.486 0.430 -1.922", "N -0.602 1.582 -0.174", "Si -0.944 3.066 -1.047", "N -0.753 2.125 -2.486", "O -1.229 -1.856 1.738", "P -0.217 -2.280 0.570", "O -0.898 -3.101 -0.482", "O 0.801 -3.219 1.352", "O 0.488 -1.033 0.064", "O -2.765 0.204 1.055", "O 2.028 0.335 1.783", "O 2.237 -1.979 3.195", "H -1.088 -1.587 -1.855", "H -1.967 -0.499 -2.819", "H 2.051 1.225 -1.597", "H 1.702 0.295 -2.918", "H -0.080 1.480 0.693", "H 0.051 4.143 -0.821", "H -2.297 3.628 -0.821", "H -0.995 2.296 -3.457", "H -1.828 -1.087 1.501", "H 1.800 -0.405 -1.407", "H 1.331 -2.765 2.078", "H -2.092 0.785 0.618", "H -3.088 0.713 1.815", "H 1.476 -0.146 1.109", "H 2.839 0.586 1.316", "H 2.237 -1.072 2.792", "H 1.762 -1.886 4.036"], "intermediate 1": ["N 1.506 1.116 -1.342", "Si 0.881 -0.462 -0.278", "N 0.009 -1.002 -1.694", "N 2.524 -0.822 0.180", "Si 2.192 -2.290 1.018", "N 0.506 -1.931 0.804", "O -2.437 0.367 0.671", "P -1.269 1.273 1.219", "O 0.066 0.705 0.666", "O -1.430 2.717 0.888", "O -1.276 1.037 2.765", "O -2.401 0.402 -1.906", "O -0.515 -1.345 3.247", "O -1.006 2.819 -1.853", "H 2.075 1.737 -0.760", "H 2.084 0.863 -2.149", "H 0.361 -0.734 -2.613", "H -0.237 -1.991 -1.716", "H 3.382 -0.317 -0.018", "H 2.663 -2.334 2.428", "H 2.664 -3.541 0.365", "H -0.138 -1.589 2.330", "H -1.259 -1.950 3.391", "H -2.526 0.385 -0.350", "H -2.046 1.308 -2.056", "H -1.194 3.667 -2.281", "H -1.576 -0.162 -1.909", "H -1.005 0.075 3.031", "H -0.153 -2.647 0.498", "H 0.722 1.689 -1.687", "H -1.167 2.958 -0.890"], "saddle 2": ["N -2.014 -0.989 -0.688", "Si -0.189 -0.395 -1.222", "N -0.703 -0.386 -2.856", "N 0.518 -1.692 -0.289", "Si 2.167 -1.387 -0.658", "N 1.640 -0.013 -1.606", "O -0.514 1.049 -0.374", "P -0.137 1.844 0.921", "O 0.705 3.061 0.484", "O 0.866 0.942 1.750", "O -1.366 2.200 1.693", "O -0.240 -1.042 3.059", "O -2.647 -0.171 2.163", "O 2.444 2.347 -1.042", "H -2.175 -0.895 0.325", "H -2.749 -0.431 -1.132", "H -0.085 -0.118 -3.615", "H -1.664 -0.492 -3.165", "H 1.571 2.771 -0.237", "H 2.868 -2.430 -1.453", "H 3.036 -1.049 0.497", "H -2.325 0.759 2.047", "H 3.291 2.286 -0.572", "H -1.183 -0.868 2.809", "H -0.023 -1.899 2.660", "H 0.461 0.151 2.233", "H 1.900 -0.038 -2.595", "H 0.067 -2.340 0.349", "H -3.446 -0.119 2.708", "H -2.198 -1.965 -0.937", "H 2.126 1.308 -1.259"], "intermediate 2": ["N 0.727 -1.453 -1.313", "Si 0.121 0.159 -1.170", "N 1.777 0.818 -0.461", "N 0.045 1.345 -2.434", "Si -1.392 0.953 -3.274", "N -1.676 -0.332 -2.064", "O -0.618 0.520 0.282", "P -1.950 0.214 1.113", "O -1.885 -1.362 1.369", "O -3.163 0.473 0.266", "O -1.834 0.976 2.405", "O 0.554 1.427 3.514", "O 0.537 -2.376 1.405", "O 2.154 -0.305 2.206", "H 0.630 -2.196 0.437", "H 0.234 -2.124 -1.899", "H 2.023 0.369 0.443", "H 1.716 1.823 -0.266", "H 0.729 2.075 -2.617", "H -2.462 1.973 -3.266", "H -1.241 0.380 -4.629", "H -1.788 -1.287 -2.416", "H 1.615 0.332 2.749", "H 0.457 1.241 4.459", "H -0.347 1.254 3.119", "H 3.001 -0.400 2.666", "H 2.574 0.695 -1.095", "H -2.460 -0.145 -1.413", "H -0.960 -1.744 1.501", "H 1.731 -1.586 -1.425", "H 1.151 -1.716 1.808"], "saddle 3": ["N 0.692 1.834 1.910", "Si 0.340 1.302 0.342", "N 1.532 2.396 -0.581", "N -1.099 1.697 -0.491", "Si -2.480 0.955 0.222", "N -1.602 0.106 1.464", "O -0.625 -1.735 -1.195", "P 0.905 -1.287 -1.183", "O 1.188 -0.676 -2.522", "O 1.793 -2.414 -0.734", "O 0.987 -0.170 -0.032", "O 1.218 -3.659 1.570", "O 1.154 1.854 -3.324", "O -1.336 -2.925 1.069", "H 1.566 2.317 2.108", "H 0.317 1.376 2.734", "H 1.396 3.391 -0.367", "H 2.513 2.182 -0.364", "H -1.097 2.303 -1.310", "H -3.213 0.055 -0.697", "H -3.431 1.926 0.813", "H -1.540 -0.915 1.406", "H -0.924 -2.231 -0.376", "H 1.424 2.292 -1.620", "H 1.504 -3.184 0.741", "H 1.624 -3.167 2.299", "H -0.455 -3.277 1.365", "H 0.256 2.092 -3.600", "H 1.109 0.886 -3.091", "H -1.927 -3.691 1.010", "H -1.788 0.367 2.433"], "the products' complex": ["N -0.201 2.516 -0.346", "Si 0.682 0.946 0.422", "N 1.668 -0.600 1.066", "N -0.601 0.744 1.564", "Si -1.392 -0.621 2.259", "N -2.097 -1.605 0.993", "O 1.336 -1.514 -2.692", "P 0.144 -1.047 -1.906", "O 0.576 0.255 -1.091", "O -0.146 -2.149 -0.788", "O -1.116 -0.716 -2.658", "O 2.057 1.815 0.767", "O 3.563 -1.100 -1.136", "O -2.564 1.251 -1.479", "H -2.075 0.525 -1.949", "H -0.390 3.275 0.316", "H 2.006 -0.483 2.025", "H 2.492 -0.741 0.454", "H -1.171 1.582 1.689", "H -0.451 -1.528 2.955", "H -2.391 -0.082 3.212", "H -0.935 -1.959 -0.168", "H 1.161 -1.489 1.025", "H -2.844 -1.155 0.457", "H -1.108 2.219 -0.755", "H 0.343 2.925 -1.113", "H 2.067 2.765 0.586", "H 4.071 -1.923 -1.083", "H -2.439 -2.522 1.294", "H -3.052 1.718 -2.173", "H 2.810 -1.302 -1.748"], "held point 1": ["N 0.824 -0.354 -2.719", "Si -0.089 -1.356 -1.722", "N -1.745 -1.080 -2.001", "N 0.231 -1.706 -0.072", "Si 0.803 -3.312 -0.216", "N 0.521 -3.106 -2.031", "O -1.115 0.496 1.618", "P -1.396 1.630 0.512", "O -1.882 2.888 1.176", "O -2.627 0.998 -0.289", "O -0.202 1.741 -0.400", "O 2.250 1.218 0.566", "O 0.998 1.244 3.040", "O -0.161 3.770 3.100", "H 1.830 -0.483 -2.806", "H 0.576 0.632 -2.786", "H -2.412 -1.725 -1.574", "H -2.049 -0.838 -2.945", "H 0.013 -1.124 0.736", "H 2.234 -3.562 0.036", "H -0.052 -4.394 0.304", "H 1.355 -3.184 -2.630", "H -0.336 0.724 2.214", "H 0.693 2.175 3.162", "H -2.338 0.296 -0.936", "H 2.803 1.988 0.369", "H 1.366 1.422 0.157", "H -0.180 -3.738 -2.442", "H 1.589 1.275 2.249", "H -0.665 3.957 3.906", "H -0.838 3.506 2.424"]}, "run_times": ["search by a learned potential (OrbMol-v2) plus a model of solvation (31 atoms): 1,109 s on 32 vCPUs (AMD EPYC).", "convergence of saddles, with the descents to their ends, by B3LYP-D4 in C-PCM water, in PySCF, 14 runs (31 atoms): 376 to 1,220 s each on 16 vCPUs (AMD EPYC, Intel Xeon).", "relaxation of the lowest candidates by B3LYP-D4 in C-PCM water, in PySCF, 5 runs (31 atoms): 404 to 949 s each on 16 vCPUs (AMD EPYC).", "vibrations by B3LYP-D4 in C-PCM water, in PySCF, 8 runs (31 atoms): 695 to 1,143 s each on 32 vCPUs (AMD EPYC).", "def2-TZVPD single points in PySCF, in four functionals in SMD water, and in ωB97M-V also in C-PCM and a vacuum, 12 runs (31 atoms): 735 to 978 s each on 8 vCPUs (AMD EPYC, Intel Xeon).", "search by a learned potential (OrbMol-v2) plus a model of solvation, 6 runs (14 to 22 atoms): 133 to 428 s each on 16 vCPUs (AMD EPYC, Intel Xeon).", "relaxation of the lowest candidates by B3LYP-D4 in C-PCM water, in PySCF, 4 runs (8 to 17 atoms): 28 to 276 s each on 4 vCPUs (AMD EPYC, Intel Xeon).", "vibrations by B3LYP-D4 in C-PCM water, in PySCF, 5 runs (14 to 22 atoms): 101 to 878 s each on 16 vCPUs (AMD EPYC, Intel Xeon).", "def2-TZVPD single points in PySCF, in four functionals in SMD water, and in ωB97M-V also in C-PCM and a vacuum, 6 runs (8 to 22 atoms): 161 to 591 s each on 4 vCPUs (AMD EPYC, Intel Xeon).", "search by a learned potential (OrbMol-v2) plus a model of solvation (8 atoms): 161 s on 4 vCPUs (AMD EPYC).", "vibrations by B3LYP-D4 in C-PCM water, in PySCF (8 atoms): 79 s on 4 vCPUs (AMD EPYC).", "relaxation of the lowest candidates by B3LYP-D4 in C-PCM water, in PySCF, 5 runs (22 atoms): 61 to 431 s each on 8 vCPUs (AMD EPYC, Intel Xeon)."]}